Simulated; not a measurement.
{"formula": "Pb4V2O4(Se2O5)(SeO3)4", "space_group": "Fdd2", "property": "relaxed structure and ground state", "method": {"name": "revPBE", "program": "dft", "in_general": "The crystal is relaxed with density functional theory in a plane-wave PAW code, using revPBE, a GGA functional, with spin. DFT starts from a learned potential's guess (PET-MAD or PET-OMat) where that lies near the starting structure, and from the starting structure too where the guess goes far. A few collinear magnetic orders are tried wherever a moment survives, and the relaxation keeps the starting symmetry unless such an order lowers it. All this is at 0 K, for perfectly ordered crystals, without zero-point energy, spin–orbit coupling, a Hubbard U or long-range dispersion forces.", "caveats": ["Spin–orbit coupling, which is left out, may narrow this gap. In our tests on 186 insulators with lead, pooled over methods from PBE and r²SCAN to hybrids and G₀W₀, it took 0.3 eV off the gap in the median, and up to 1.4."]}, "values": {"volume_Å3_per_atom": 19.92, "density_g_per_cm3": 4.4, "formation_energy_eV_per_atom": -1.147, "band_gap_eV": 2.43, "least_direct_gap_eV": 2.43, "magnetic_order": "none"}, "structure": {"cell": {"a": 12.611, "b": 28.965, "c": 14.396}, "sites": [["Pb", "16b", 0.0979, 0.1955, 0], ["Pb", "16b", 0.1459, 0.109, 0.7235], ["V", "16b", 0.1087, 0.1335, 0.2515], ["Se", "16b", 0.0965, 0.0697, 0.951], ["Se", "16b", 0.1029, 0.436, 0.7172], ["Se", "16b", 0.1247, 0.0195, 0.5385], ["O", "8a", 0, 0, 0.4811], ["O", "16b", 0.0149, 0.4218, 0.5215], ["O", "16b", 0.0357, 0.3949, 0.7827], ["O", "16b", 0.038, 0.1946, 0.5338], ["O", "16b", 0.0472, 0.0635, 0.8403], ["O", "16b", 0.0765, 0.0473, 0.635], ["O", "16b", 0.0652, 0.1611, 0.159], ["O", "16b", 0.0716, 0.2205, 0.8287], ["O", "16b", 0.0802, 0.1526, 0.3818], ["O", "16b", 0.0793, 0.3353, 0.4704], ["O", "16b", 0.0933, 0.3736, 0.1933]], "relaxed_in": "revPBE", "starting_structure": "a measured one from the Crystallography Open Database", "before_relaxation": {"space_group": "Fdd2", "cell": {"a": 12.215, "b": 25.029, "c": 13.015}, "sites": [["Pb", "16b", 0.1076, 0.2117, 0], ["Pb", "16b", 0.1216, 0.1295, 0.722], ["V", "16b", 0.1074, 0.1321, 0.2568], ["Se", "16b", 0.0979, 0.0598, 0.9608], ["Se", "16b", 0.1096, 0.4501, 0.7256], ["Se", "16b", 0.118, 0.0287, 0.5089], ["O", "8a", 0, 0, 0.4459], ["O", "16b", 0.0154, 0.427, 0.5333], ["O", "16b", 0.0303, 0.4059, 0.7921], ["O", "16b", 0.0435, 0.2107, 0.5601], ["O", "16b", 0.0477, 0.0562, 0.8403], ["O", "16b", 0.0582, 0.0557, 0.6135], ["O", "16b", 0.0593, 0.1678, 0.1602], ["O", "16b", 0.0693, 0.2258, 0.8046], ["O", "16b", 0.0697, 0.1571, 0.3961], ["O", "16b", 0.0772, 0.3317, 0.4604], ["O", "16b", 0.0874, 0.3697, 0.2046]]}}, "measured": ["Measured at an unlisted temperature: a = 12.215 Å, b = 25.029 Å and c = 13.015 Å (Yeon et al., Inorganic Chemistry, 2011; COD 4327891). The relaxed volume is 32.2% larger. In the measured cell, the relaxed fractional coordinates put the farthest atom 0.59 Å from its measured place. One Se atom's 3 nearest O in the measured crystal lie at a mean of 1.69 Å, and in the relaxed one the same atoms lie at a mean of 1.74 Å. Either the calculation or the measurement may be at fault, since published coordinates are often much less sure than the cell."], "notes_on_the_results": {"notes": ["Relaxed Pb₄V₂O₄(Se₂O₅)(SeO₃)₄: space group Fdd2, 66 atoms in the primitive cell, 19.92 Å³ per atom, 4.40 g/cm³", "Neighbours: Pb1 has 5 O at 2.36 to 2.84 Å [1 more O at 3.33 Å]. Pb2 has 4 O at 2.36 to 2.69 Å [PbO₄, all to one side, with angles of 59 to 135°; 2 more O at 3.06 to 3.09 Å]. V has 5 O (2 at 1.65 to 1.66 and 3 at 1.96 to 2.05 Å, the nearest two 110° apart). Se1, Se2 and Se3 have 3 O at 1.67 to 1.86 Å [SeO₃ trigonal pyramid]. O1 has 2 Se at 1.86 Å (127° apart). O2 and O3 have 1 Se at 1.74 to 1.75 Å and 1 V at 1.96 to 2.05 Å (Se–O–V 126 to 130°). O4, O6, O8 and O11 have 1 Se at 1.67 to 1.74 Å and 1 Pb at 2.36 to 2.59 Å (Se–O–Pb 107 to 131°). O5 has 1 Se at 1.72 Å and 2 Pb at 2.47 and 2.84 Å. O7 and O10 have 1 V at 1.65 to 1.66 Å and 1 Pb at 2.44 to 2.53 Å (V–O–Pb 134 to 150°). O9 has 1 Se at 1.78 Å, 1 V at 1.99 Å (Se–O–V 136°) and 1 Pb at 2.69 Å. The shortest Pb–V distance is 3.79 Å.", "DFT ends in this structure both from the starting structure and from a learned potential's guess.", "Formation energy: −1.147 eV per atom, from fcc Pb (space group Fm-3m), bcc V (space group Im-3m), trigonal Se (space group P3_121) and O₂ molecules.", "Magnetism: no moments survive from a start with parallel spins.", "Band gap (revPBE): 2.43 eV, direct, at Γ. Spin–orbit coupling, which is left out, may narrow this gap. In our tests on 186 insulators with lead, pooled over methods from PBE and r²SCAN to hybrids and G₀W₀, it took 0.3 eV off the gap in the median, and up to 1.4."]}, "run_times": {"this_calculation": ["The learned potential PET-OMat, first guess at the structure, which DFT may not use (66 atoms): 19 s on 4 vCPUs (Intel Xeon).", "revPBE single point, 3 runs (66 atoms): from 34 s (32 k-points) to 51 s (9 k-points, spin-polarised) on 16 vCPUs, summing to 2.0 min.", "revPBE relaxation, 4 runs (66 atoms, 9 k-points): from 17 s (2 steps) to 73 s (13 steps) on 16 vCPUs, summing to 2.9 min.", "revPBE single point with band energies, 2 runs (66 atoms, 9 k-points): 42 s (bands at 22 k-points) and 50 s (bands at 4 k-points) on 16 vCPUs.", "Together these used 1.7 vCPU-hours."]}}